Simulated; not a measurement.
{"formula": "Ti3AsTe3", "space_group": "P6_3/m", "property": "relaxed structure and formation energy", "method": {"name": "r²SCAN+rVV10", "program": "dft", "known_error": "On compounds with a large volume per atom in our tests, it missed measured formation enthalpies by 0.06 eV per atom and volumes by 1.7% on average. Its competing phases and elements may have used any of our builds. Put on one zero, their energies agreed within 0.13 meV per atom in nine of ten, but about one magnetic run in fifty ended in another state."}, "notes": ["A learned potential took the relaxation's first steps, and DFT finished it. No distortion of lower symmetry was looked for, except any that an order of spins or orbitals brings, so the crystal may be unstable against one.", "The values with spin–orbit coupling rest on a further run, with no atom moved and the spins started along c. All the others leave it out.", "The hull is built from a list of measured and predicted phases of these elements, in the same method. Most of those were relaxed by a learned potential and then loosely by DFT, which in a few left the potential's cell as it was.", "In our tests the cohesive energies of 22 transition metals missed by 0.4 eV per atom on average, and a compound carries its elements' errors in proportion.", "The states at the Fermi level are averaged over about 0.1 eV.", "The formation energy is relative to ω-Ti (lower in r²SCAN+rVV10 than its usual form), grey As and trigonal Te.", "Our list of phases has no other structure of this formula, so none was compared."], "caution": "Some of these results are doubtful; see the notes after them.", "structure": {"cell": {"a": 10.418, "c": 3.71}, "sites": [["Ti", "6h", 0.5037, 0.1448, 0.25], ["As", "2c", "1/3", "2/3", 0.25], ["Te", "6h", 0.3427, 0.2991, 0.25]], "relaxed_in": "r²SCAN+rVV10", "before_relaxation": {"source": "a guess, made by putting other elements into another crystal's structure, and relaxing or resizing it with learned potentials", "space_group": "P6_3/m", "cell": {"a": 10.455, "c": 3.757}, "sites": [["Ti", "6h", 0.5046, 0.1484, 0.25], ["As", "2c", "1/3", "2/3", 0.25], ["Te", "6h", 0.3445, 0.3025, 0.25]]}}, "values": {"formation_energy_eV_per_atom": -0.929, "energy_above_hull_meV_per_atom": 1, "cohesive_energy_eV_per_atom": 4.55, "band_gap_eV": 0.0, "states_at_fermi_level_per_eV_per_atom": 0.41, "unenhanced_sommerfeld_coefficient_mJ_per_K2_per_mol_of_atoms": 0.96, "density_g_per_cm3": 5.73, "volume_Å3_per_atom": 24.91, "magnetic_order": "ferromagnetic", "kind_of_order_is_decided_in_this_method": false, "net_moment_μB_per_formula_unit": 1.03, "formation_energy_with_spin_orbit_eV_per_atom": -0.924, "band_gap_with_spin_orbit_eV": 0.0, "states_at_fermi_level_with_spin_orbit_per_eV_per_atom": 0.41, "dimensions_of_bonding": 3, "is_polar": false, "nearest_neighbours_Å": {"Ti–As": 2.62, "Ti–Te": 2.74}, "neighbours": {"Ti": "2 As at 2.62 Å, 4 Te (1 at 2.74, 2 at 2.77 and 1 at 2.85 Å) and 2 Ti at 3.20 Å [TiAs₂Te₄ octahedron, angles 84 to 101°]", "As": "6 Ti at 2.62 Å", "Te": "4 Ti (1 at 2.74, 2 at 2.77 and 1 at 2.85 Å)"}, "lowest_mixture_of_other_formulas": [{"formula": "Ti5Te8", "space_group": "C2/m", "share_of_atoms": 0.464, "formation_energy_eV_per_atom": -0.867, "structure_is_from": "the Materials Project"}, {"formula": "TiAs", "space_group": "P6_3/mmc", "share_of_atoms": 0.286, "formation_energy_eV_per_atom": -1.082, "structure_is_from": "the Materials Project"}, {"formula": "Ti3Te4", "space_group": "C2/m", "share_of_atoms": 0.25, "formation_energy_eV_per_atom": -0.875, "structure_is_from": "the Materials Project"}], "energy_above_that_mixture_meV_per_atom": 1}, "notes_on_the_results": {"notes": ["Through its 2 As and 4 Te, Ti shares faces with 2 Ti, edges with 4 Ti, and corners with 8 Ti (Ti–As/Te–Ti 128 to 139°).", "The relaxed crystal is itself among the listed phases, one built by analogy with a form of Nb₃AsTe₃.", "The magnetic order is undecided, since the lowest states are too close to rank with confidence. DFT often gives a metal weak moments that the real one lacks, so this one's may not be real.", "In its magnetic order, a distortion strains the crystal by up to 0.5% and shifts atoms by up to 0.03 Å, which is averaged out in the structure that is given."]}, "run_times": {"relaxation_and_ground_state": ["The learned potential PET-MAD, first guess at the structure, which DFT may not use (14 atoms): 8 s on 4 vCPUs (Intel Xeon).", "r²SCAN+rVV10 single point, 2 runs (14 atoms): 14 s (160 k-points, light settings) and 29 s (54 k-points, spin-polarised) on 4 vCPUs (Intel Xeon).", "r²SCAN+rVV10 single point, 14 runs (spin-polarised): from 8 s (14 atoms, 160 k-points, light settings) to 3.1 min (28 atoms, 80 k-points, light settings) on 16 vCPUs (AMD EPYC), summing to 11 min.", "r²SCAN+rVV10 relaxation, 4 runs (spin-polarised): from 29 s (14 atoms, 160 k-points, 6 steps) to 1.7 min (28 atoms, 175 k-points, 5 steps) on 16 vCPUs (AMD EPYC), summing to 4.0 min.", "r²SCAN+rVV10 single point (14 atoms, 160 k-points, spin-polarised, light settings): 2.3 min on 16 vCPUs (AMD EPYC).", "r²SCAN+rVV10 single point with band energies (14 atoms, 350 k-points, bands at 194 k-points, spin-polarised): 68 s on 16 vCPUs (AMD EPYC).", "r²SCAN+rVV10 single point with density of states (14 atoms, 72 k-points, 576-point k-mesh for the density of states, spin-polarised): 31 s on 16 vCPUs (AMD EPYC).", "r²SCAN+rVV10+SOC single point with density of states (14 atoms, 72 k-points, 576-point k-mesh for the density of states): 2.0 min on 16 vCPUs (AMD EPYC).", "Together these used 5.6 vCPU-hours."]}}